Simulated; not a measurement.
{"formula": "V5O9", "space_group": "P-1", "property": "relaxed structure and ground state", "method": {"name": "r²SCAN", "program": "dft", "in_general": "The crystal is relaxed with density functional theory in a plane-wave PAW code, using r²SCAN, a meta-GGA functional, with spin. DFT starts from a learned potential's guess (PET-MAD or PET-OMat) where that lies near the starting structure, and from the starting structure too where the guess goes far. A few collinear magnetic orders are tried wherever a moment survives, and the relaxation keeps the starting symmetry unless such an order lowers it. All this is at 0 K, for perfectly ordered crystals, without zero-point energy, spin–orbit coupling, a Hubbard U or long-range dispersion forces.", "caveats": ["The ground state's runs didn't search the filling of the open d or f shell, so a state of lower energy, perhaps with a gap, may have been missed."]}, "structure": {"cell": {"a": 5.484, "b": 6.984, "c": 8.365, "alpha": 69.44, "beta": 74.99, "gamma": 70.58}, "sites": [["V", "1a", 0, 0, 0], ["V", "1c", 0, 0.5, 0], ["V", "2i", 0.2767, 0.1786, 0.5766], ["V", "2i", 0.28, 0.677, 0.5785], ["V", "2i", 0.3425, 0.666, 0.2016], ["V", "2i", 0.3501, 0.157, 0.205], ["O", "2i", 0.0274, 0.6863, 0.7593], ["O", "2i", 0.0591, 0.7049, 0.419], ["O", "2i", 0.0894, 0.6921, 0.0788], ["O", "2i", 0.2581, 0.9653, 0.1393], ["O", "2i", 0.2853, 0.9918, 0.7999], ["O", "2i", 0.3119, 0.9695, 0.4599], ["O", "2i", 0.375, 0.3479, 0.978], ["O", "2i", 0.4068, 0.3507, 0.3234], ["O", "2i", 0.4197, 0.3655, 0.6337]], "relaxed_in": "r²SCAN", "starting_structure": "a measured one from the Crystallography Open Database", "before_relaxation": {"space_group": "P-1", "cell": {"a": 5.472, "b": 7.002, "c": 8.352, "alpha": 69.5, "beta": 75.09, "gamma": 71.01}, "sites": [["V", "1a", 0, 0, 0], ["V", "1c", 0, 0.5, 0], ["V", "2i", 0.2776, 0.1763, 0.5753], ["V", "2i", 0.2829, 0.6731, 0.5795], ["V", "2i", 0.3466, 0.6634, 0.203], ["V", "2i", 0.35, 0.1549, 0.208], ["O", "2i", 0.0272, 0.6879, 0.7593], ["O", "2i", 0.063, 0.7005, 0.4184], ["O", "2i", 0.085, 0.6939, 0.0793], ["O", "2i", 0.2566, 0.9657, 0.1373], ["O", "2i", 0.2822, 0.9892, 0.8004], ["O", "2i", 0.3109, 0.9667, 0.4596], ["O", "2i", 0.3743, 0.3509, 0.977], ["O", "2i", 0.4056, 0.3499, 0.3226], ["O", "2i", 0.4173, 0.3655, 0.6333]]}}, "values": {"volume_Å3_per_atom": 9.97, "density_g_per_cm3": 4.74, "formation_energy_eV_per_atom": -2.67, "cohesive_energy_eV_per_atom": 6.16, "band_gap_eV": 0.0, "magnetic_order": "ferromagnetic", "net_spin_moment_μB_per_formula_unit": 7.0, "largest_atomic_spin_moment_μB": 1.29}, "measured": ["Measured at an unlisted temperature: a = 5.472 Å, b = 7.002 Å, c = 8.352 Å, α = 69.50°, β = 75.09° and γ = 71.01° (Journal of Solid State Chemistry, 1991; COD 1008536). The relaxed volume is 0.2% smaller. In the measured cell, the relaxed fractional coordinates put every atom within 0.04 Å of its measured place."], "notes_on_the_results": {"notes": ["Relaxed V₅O₉: space group P-1, 28 atoms in the primitive cell, 9.97 Å³ per atom, 4.74 g/cm³", "Neighbours: V1, V2, V3, V4, V5 and V6 have 6 O at 1.74 to 2.14 Å [VO₆ octahedron, uneven bonds, angles 76 to 108°]. O1, O2, O3, O5 and O7 have 3 V at 1.74 to 2.10 Å. O4 has 3 V (1 at 1.86, 1 at 1.89 and 1 at 1.96 Å). O6 and O8 have 4 V at 1.96 to 2.14 Å. O9 has 4 V at 1.96 to 2.12 Å. The shortest V–V distance is 2.77 Å.", "Formation energy: −2.670 eV per atom, from bcc V (space group Im-3m) and O₂ molecules.", "Magnetism: ferromagnetic, with a net moment of 7.00 μB per formula unit (μ₀M = 0.584 T). The moments within atomic spheres, whose radii are about 0.4 of each atom's shortest bond and so grow with it, are V1 1.26, V2 1.29, V3 0.89, V4 1.09, V5 1.12, V6 1.20, O1 −0.11, O2 −0.08, O3 −0.08, O4 −0.10, O5 −0.06, O7 −0.09 μB.", "This is the lowest state found from 47 collinear starts. On the structure relaxed from parallel spins, rougher runs with fewer k-points give the states these energies in meV per V, by the share of pairs that are opposed: parallel, 0; all of V3–V4 at 2.77 Å, none of V3–V6 at 2.96 Å, none of V4–V5 at 3.00 Å, none of V2–V4 at 3.42 Å, none of V4–V6 at 3.48 Å and none of V2–V5 at 3.55 Å, +20; none of V3–V4 at 2.77 Å, all of V3–V6 at 2.96 Å, none of V4–V5 at 3.00 Å, none of V2–V4 at 3.42 Å, none of V4–V6 at 3.48 Å and none of V2–V5 at 3.55 Å, +31. With each relaxed and with the full k-points, the best other state lies 17.5 meV per V higher. The list leaves out further states, from +45 up.", "Band gap (r²SCAN): none, so it is a metal. The density of states at the Fermi level, averaged over about 0.1 eV, is 0.27 per eV per atom. Its spin polarisation is 100%, in favour of the majority spin. It is a half-metal: the minority spin has a gap of 3.33 eV, with the Fermi level 2.52 eV above the gap's lower edge."]}, "run_times": {"this_calculation": ["The learned potential PET-OMat, first guess at the structure, which DFT may not use (28 atoms): 11 s on 4 vCPUs (AMD EPYC).", "r²SCAN single point, 29 runs: from 25 s (28 atoms, 80 k-points, spin-polarised, light settings) to 9.2 min (56 atoms, 40 k-points, spin-polarised, light settings) on 4 vCPUs, summing to 49 min.", "r²SCAN single point, 24 runs (spin-polarised): from 11 s (28 atoms, 80 k-points, light settings) to 4.9 min (56 atoms, 189 k-points) on 16 vCPUs, summing to 24 min.", "r²SCAN single point, 2 runs (spin-polarised, light settings): 3 s (28 atoms, 80 k-points) and 3 s (56 atoms, 48 k-points) on one H100 GPU.", "r²SCAN relaxation, 6 runs (spin-polarised): from 88 s (28 atoms, 140 k-points, 9 steps) to 3.7 min (112 atoms, 24 k-points, 10 steps) on 16 vCPUs (AMD EPYC), summing to 15 min.", "r²SCAN relaxation (28 atoms, 160 k-points, spin-polarised, 10 steps): 10 s on one H100 GPU.", "r²SCAN single point with band energies (28 atoms, 378 k-points, bands at 202 k-points, spin-polarised): 5.3 min on 16 vCPUs (Intel Xeon).", "r²SCAN single point with band energies, 2 runs (28 atoms, 378 k-points, spin-polarised): 5 s (bands at 37 k-points) and 6 s (bands at 202 k-points) on one H100 GPU.", "Together these used 15 vCPU-hours and 28 s of an H100."]}}